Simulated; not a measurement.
{"formula": "Ga2SnO4", "space_group": "Ama2", "property": "spin–orbit splittings at the band edges", "method": {"name": "r²SCAN with spin–orbit coupling", "program": "dft", "known_error": "In our tests on 11 semiconductors with no atom heavier than tellurium, r²SCAN's split-off energies were typically 5% under the measured ones (in Carrier and Wei, arXiv:cond-mat/0403409), while its gaps are usually too narrow, and its spin splittings have had only one test against measurement (Sakano et al., arXiv:1205.3005)."}, "notes": ["The bands, and so the gap, were made self-consistent with spin–orbit coupling, with no atom moved.", "Coordinates of k are in the reciprocal axes of the conventional cell.", "The remaining notes are on the crystal's structure and ground state.", "The gap in r²SCAN is typically 20 to 30% too narrow, by our tests."], "structure": {"cell": {"a": 8.456, "b": 9.568, "c": 5.162}, "sites": [["Ga", "8c", 0.0514, 0.1704, 0], ["Sn", "4b", 0.25, 0.0469, 0.4752], ["O", "4a", 0, 0, 0.1324], ["O", "4b", 0.25, 0.1855, 0.158], ["O", "8c", 0.07, 0.1895, 0.647]], "relaxed_in": "r²SCAN", "starting_structure": "a calculated one, made by putting other elements into a structure from the Materials Project or the Crystallography Open Database and relaxing it with the learned potential PET-OMat"}, "values": {"r²SCAN_gap_without_the_coupling_eV": 3.49, "r²SCAN_gap_with_the_coupling_eV": 3.47, "valence_top_at": "zone-boundary point k = (0, 0.5, 0.5)", "conduction_bottom_at": "Γ", "valence_spin_splitting_meV": 0, "valence_spin_splitting_coefficient_α_eV_Å": "under 0.05", "conduction_spin_splitting_meV": 0, "conduction_spin_splitting_coefficient_α_eV_Å": 0.05}, "ground_state": {"method": "r²SCAN", "program": "dft", "energy_above_hull_meV_per_atom": 69, "magnetic_order": "none"}, "notes_on_the_results": {"notes": ["Without the coupling, neither edge is a threefold level that lies clear of the other bands, so no split-off energy is given.", "Spins at the valence edge: the band's two branches lie within 1 meV of each other. Near the zone-boundary point k = (0, 0.5, 0.5) they have no splitting that is linear in k, or one with a coefficient under 0.05 eV Å.", "Spins at the conduction edge: the band's two branches lie within 1 meV of each other. Near Γ they part by 2αk, with a linear coefficient α of 0.05 eV Å along [1 0 0] and next to nothing across it. The spins keep mostly to one axis, along [0 1 0]. Their component along it makes up 90% of their squared length, with each direction of k weighted by its splitting squared. By the same measure, Rashba's pattern makes up 20%."]}, "run_times": {"this_property": ["r²SCAN+SOC single point with band energies (14 atoms, 48 k-points, with a search for the band edges over many further k-points): 41 s on 16 vCPUs (AMD EPYC)."]}}